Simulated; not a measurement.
{"formula": "Cs2K2TeO5", "space_group": "P4_2/mnm", "property": "band gap under pressure", "method": {"name": "r²SCAN, from cells of slightly less and more volume with the shape and atoms relaxed, at 0 K", "program": "dft", "known_error": "In our tests of r²SCAN on nine mostly stiff crystals without moments, the gap's dE/d ln V was on average 1.0 eV from the measured one and its dE/dP 7 meV per GPa, though a soft crystal's error per GPa can be many times that."}, "notes": ["The slopes leave out spin–orbit coupling, which can change them.", "The remaining notes are on the crystal's structure and ground state.", "The gap in r²SCAN is typically 20 to 30% too narrow, by our tests."], "values": {"gap_slope_with_pressure_meV_per_GPa": 87.3, "gap_slope_with_log_volume_eV": -3.45, "least_direct_gap_slope_with_log_volume_eV": -3.49, "hydrostatic_bulk_modulus_GPa": 39.5}, "structure": {"cell": {"a": 9.178, "c": 9.624}, "sites": [["Cs", "4d", 0, 0.5, 0.25], ["Cs", "4f", 0.165, 0.165, 0], ["K", "8j", 0.3754, 0.3754, 0.2168], ["Te", "4g", 0.3098, 0.6902, 0], ["O", "4g", 0.1655, 0.8345, 0], ["O", "8i", 0.2314, 0.4992, 0], ["O", "8j", 0.1778, 0.1778, 0.3001]], "relaxed_in": "r²SCAN", "starting_structure": "a measured one from the Crystallography Open Database"}, "ground_state": {"method": "r²SCAN", "program": "dft", "energy_above_hull_meV_per_atom": 0, "band_gap_eV": 2.87, "band_gap_with_spin_orbit_eV": 2.87, "magnetic_order": "none"}, "notes_on_the_results": {"notes": ["With 2% less and more volume (steps of 0.02 in ln V), and the shape and atoms relaxed, the pressure changes by +0.84 and −0.74 GPa, which is a bulk modulus of 39.5 GPa. Each 1% of volume changes a by 0.42% and c by 0.16%.", "The r²SCAN gap changes by +69 meV when squeezed and by −69 meV when stretched, so dE/d ln V is −3.45 eV and dE/dP is 87.3 meV per GPa.", "The least direct gap changes by +70 meV when squeezed and by −70 meV when stretched, so its dE/d ln V is −3.49 eV and its dE/dP is 88.5 meV per GPa."]}, "run_times": {"this_property": ["r²SCAN relaxation in a fixed cell, 5 runs (40 atoms, 54 k-points): from 17 s (1 step) to 32 s (5 steps) on 16 vCPUs (AMD EPYC), summing to 2.2 min.", "r²SCAN single point with band energies, 3 runs (40 atoms, 3×3×3 k-mesh, bands at 26 k-points): 17 to 24 s each on 16 vCPUs (AMD EPYC), summing to 63 s.", "Together these used 51 vCPU-minutes."]}}